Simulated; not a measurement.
{"formula": "MoIr2Pt", "space_group": "Ama2", "property": "Mössbauer parameters", "of": {"nucleus": "193Ir"}, "method": {"name": "r²SCAN", "program": "dft", "known_error": "These runs use's own PAW data, which differ from the ground state's."}, "notes": ["Spin–orbit coupling is left out, which can move the gradients at and beside Ir and Pt. In our tests it moved some heavy elements' by next to nothing, and Bi's in Bi₂Se₃ by over half.", "Where the asymmetry is near 1, the signs and Vzz's axis say little."], "structure": {"cell": {"a": 4.431, "b": 9.589, "c": 5.517}, "sites": [["Mo", "4b", 0.25, 0.1689, 0], ["Ir", "4b", 0.25, 0.1677, 0.4948], ["Ir", "4b", 0.25, 0.4199, 0.7508], ["Pt", "4b", 0.25, 0.4152, 0.2531]], "relaxed_in": "r²SCAN", "starting_structure": "a calculated one from the Open Quantum Materials Database"}, "values": {"sites": {"Ir1": {"isomer_shift_mm_per_s": 0.27, "quadrupole_splitting_mm_per_s": 0.75, "Vzz_1e21_V_per_m2": 4.67, "asymmetry": 0.53, "Vzz_axis": "at 66° to its shortest bond (to Mo)"}, "Ir2": {"isomer_shift_mm_per_s": 0.43, "quadrupole_splitting_mm_per_s": 0.7, "Vzz_1e21_V_per_m2": 4.08, "asymmetry": 0.87, "Vzz_axis": "towards a neighbouring Pt"}}, "mean_isomer_shift_mm_per_s": 0.35}, "ground_state": {"method": "r²SCAN", "program": "dft", "energy_above_hull_meV_per_atom": 76, "magnetic_order": "none"}, "notes_on_the_results": {"notes": ["The parameters are for atoms at rest. Velocities are for the γ ray of 73 keV. The splitting has the sign of eQVzz, for the ground level's tabulated quadrupole moment Q of +751 mb (Stone, IAEA, INDC(NDS)-0833, 2021). A site's number counts its element's sites in the structure's order.", "By Löwdin's projections in the DFT code, Ir1's d orbitals hold 7.89 electrons, and dxy + dx²−y² − (dxz + dyz)/2 − dz² is −0.02, with z along the axis of Vzz; Ir2's d orbitals hold 7.86 electrons, and dxy + dx²−y² − (dxz + dyz)/2 − dz² is −0.06, with z along the axis of Vzz. These counts move charge from anions to cations, so they compare only between sites with like neighbours, and to about 0.03 electron. A positive imbalance makes Vzz more positive, but uneven p orbitals, which aren't counted, often outweigh it.", "The isomer shift is against Ir metal, from the density at the nucleus by a straight line that is fitted to the measured shifts of 7 sites. So few sites make the known error itself unsure, and five of them are complex ions, which we calculated in salts of our own choice."]}, "run_times": {"this_property": ["r²SCAN single point with electric field gradients (8 atoms, 3,240 k-points): 3.5 min on 4 vCPUs (Intel Xeon).", "r²SCAN single point with electric field gradients on a coarser k-mesh as a check (8 atoms, 1,728 k-points): 3.0 min on 4 vCPUs (Intel Xeon).", "r²SCAN single point (8 atoms, 768 k-points): 64 s on 4 vCPUs (Intel Xeon).", "Together these used 30 vCPU-minutes."]}}